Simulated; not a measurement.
{"what": "Decomposition of NiCl2 in the gas", "formula": "NiCl2", "about": "The first step by which one uncharged molecule falls into two, in the gas, which competes with atomic layer deposition. Routes of several steps, chains of radicals, reactions between molecules and those on surfaces weren't searched, and any of them can be far faster. The molecule is a precursor, a co-reactant or a possible by-product of a cycle that deposits a conductor, and may never have been made. Formulas show which atoms are joined, and no multiple bonds.", "method": {"program": "The DFT code, in Gaussian basis sets, with all electrons and scalar relativity (X2C), but for the values that are marked as in plane waves.", "search": "The learned potential OrbMol-v2 searched each species' shapes, conformers and spins. It also ranked the breaking of every bond outside a ring, and the usual eliminations, in which an atom or group moves through a ring of up to six to another that then leaves. It sought the saddles of up to six with low products. DFT followed the loss of each ligand from a metal, and what the potential found likeliest of the rest. Retro-ene steps, those that break two bonds of a ring, and most within one alkyl group weren't searched.", "structures": "The lowest few forms of each low spin, and the saddles, were relaxed in PBE0-D3(BJ), which also gave the harmonic vibrations. That used x2c-TZVPPall on C and H, and the energies' basis on other atoms.", "energies": "Single points on those structures, each with a search for lower electronic states, in x2c-TZVPPall (quadruple zeta from K on) with added diffuse functions, and with no counterpoise correction. Open shells are unrestricted, and so is a singlet where that lowers it. Each species has the spin that is lowest in ωB97M-V, which is the main method, and a saddle has the molecule's. ωB97M(2) is a double hybrid, which can fail badly for a partly filled d shell.", "CCSD(T)": "On restricted Hartree–Fock orbitals, in x2c-TZVPPall, plus MP2's change on going to x2c-QZVPPall with added diffuse functions. Hf to Hg instead have cc-pwCVTZ-PP and cc-pwCVQZ-PP, with core potentials. The valence is correlated, with any shells just under it. It isn't extrapolated to a complete basis.", "plane_waves": "Four functionals that are used on metals' surfaces are shown for comparison, and enter no rate. They are PAW single points on the same structures and spins, with 10 Å or more between periodic images, and cutoffs centred on 510 or 570 eV. RPBE has no dispersion, and optB88-vdW is close kin to rev-vdW-DF2, so their agreement shows little.", "thermal_terms": "An ideal gas of rigid rotors with unscaled harmonic vibrations, in one conformer. The entropy of modes under about 100 cm⁻¹ is damped by Grimme's formula. All the methods share these terms, and the spin–orbit shift.", "charges_and_bond_orders": "Intrinsic charges come from the DFT code's own form of intrinsic atomic orbitals, and bond orders are Wiberg–Mayer indices in similar orbitals.", "rates": "A channel with a saddle has transition-state theory's rate, with no tunnelling. One without is a rough ceiling, as no path was calculated: the equilibrium constant, times the rate at which its products would rejoin at every collision of hard spheres 5 Å across. That ceiling and kT/h cap every channel. A barrier to rejoining, a change of spin or the need to line up can make the real rate lower by powers of ten. Each is then slowed to 100 Pa of N2 by Lindemann and Hinshelwood's formula, with strong collisions and harmonic states. They're forward rates alone, and an error of 10 kJ/mol changes one 8-fold at 300 °C. The shared entropies' error can be tenfold too, and isn't in the spread."}, "check_against_measurements": "On 30 measured transition metals' bond enthalpies (nearly all to F, Cl or methyl, and none of them to Zr or Hf), ωB97M-V is off by a mean of 18 kJ/mol (4.8%), and passes the marks that were set beforehand. On 19 measured enthalpies of splitting dimers (halides of Li, Na, K, Al, Ga, In, Sn and Fe, and Al2Me6), ωB97M-V is off by a mean of 5 kJ/mol (3.1%), and passes the marks that were set beforehand. Its cases on iron's chlorides hadn't all given a value. Against 5 measured rates of silanes' and aluminium alkyls' eliminations at high pressure, the rates were off by a mean factor of 18.1 in ωB97M-V, 19.8 in PBE0-D3(BJ) and 86.0 in r²SCAN-D4. As free-energy barriers, in ωB97M-V, 8 differences between them of over 0.2 eV (0.68 on average) were 29% off, and 100% had the right sign. So ωB97M-V missed our pass mark (tenfold, with differences under 50% off and 85% right in sign). No transition metal's rate was checked, nor the slowing at low pressure.", "searched": {"starts_of_the_molecule": 14, "channels_ranked_by_the_learned_potential": 2, "saddles_sought": 0, "saddles_that_it_found": 0}, "doubts": ["These are the rates of the route through single NiCl2 alone, and neither the vapour's rate nor a ceiling on it: at 300 °C it's mostly oligomers, which may decompose far faster by themselves.", "Some of these results are doubtful; see the notes after them."], "channels": [{"reaction": "NiCl2 → NiCl + Cl", "how": "a ligand leaves the metal", "products_less_the_molecule": {"enthalpy_at_298_K_kJ_per_mol": {"ωB97M-V": 360.4, "PBE0-D3(BJ)": 375.1, "r²SCAN-D4": 411.4, "ωB97M(2)": 349.2, "CCSD(T)": 385.9}, "agreement": "They agree on its sign, and span 62 kJ/mol, or 17% of ωB97M-V's.", "the_same_in_plane_waves": {"rev-vdW-DF2": 378.8, "r²SCAN+rVV10": 412.8, "optB88-vdW": 373.7, "RPBE": 360.1}, "spin–orbit_shift_within_those_kJ_per_mol (only degenerate radicals' and atoms' first-order lowering)": -10.9, "PBE0-D3(BJ)_entropy_at_298_K_and_1_bar_J_per_mol_K": 123}, "ceiling_on_the_forward_rate_at_300_°C": {"log10_per_s_in_100_Pa_of_N2": {"ωB97M-V": -21.5, "PBE0-D3(BJ)": -22.8, "r²SCAN-D4": -26.0, "ωB97M(2)": -20.5, "CCSD(T)": -23.7}, "in_ωB97M-V": {"at_high_pressure": {"log10_per_s": -16.4, "Arrhenius_energy_kJ_per_mol": 362, "log10_of_the_prefactor_per_s": 16.6}, "log10_of_the_share_of_10_Pa_of_this_reactant_that_this_step_alone_would_split_at_equilibrium": -11.1}}}], "oligomers": {"Ni2Cl4 → 2 NiCl2": {"enthalpy_at_298_K_kJ_per_mol": {"ωB97M-V": 129.8, "PBE0-D3(BJ)": 131.2, "r²SCAN-D4": 127.8, "ωB97M(2)": 130.5}, "the_same_in_plane_waves": {"rev-vdW-DF2": 94.6, "r²SCAN+rVV10": 131.4, "optB88-vdW": 98.1, "RPBE": 68.8}, "spin–orbit_shift_within_those_kJ_per_mol (only degenerate radicals' and atoms' first-order lowering)": -0.4}, "log10_of_the_share_of_formula_units_that_are_single_in_10_Pa": {"100 °C": {"ωB97M-V": -3.5, "PBE0-D3(BJ)": -3.6, "r²SCAN-D4": -3.4, "ωB97M(2)": -3.6}, "200 °C": {"ωB97M-V": -1.6, "PBE0-D3(BJ)": -1.7, "r²SCAN-D4": -1.5, "ωB97M(2)": -1.6}, "300 °C": {"ωB97M-V": -0.4, "PBE0-D3(BJ)": -0.4, "r²SCAN-D4": -0.3, "ωB97M(2)": -0.4}, "400 °C": {"ωB97M-V": 0.0, "PBE0-D3(BJ)": 0.0, "r²SCAN-D4": 0.0, "ωB97M(2)": 0.0}}}, "these_channels_together": {"conditions": "10 Pa of the vapour in 100 Pa of N2. In ωB97M-V at 300 °C the fastest is NiCl2 → NiCl + Cl, which has only a ceiling. The vapour is then mostly oligomers, whose own channels weren't calculated, so this is only the route through the few single molecules, and not the vapour's rate.", "fastest_of_them_at_300_°C": "the same in every method", "log10_of_the_ceiling_on_the_forward_rate_by_way_of_single_molecules_per_s": {"100 °C": {"ωB97M-V": -42.2, "PBE0-D3(BJ)": -44.2, "r²SCAN-D4": -49.0, "ωB97M(2)": -40.6, "CCSD(T)": -45.6}, "200 °C": {"ωB97M-V": -29.8, "PBE0-D3(BJ)": -31.4, "r²SCAN-D4": -35.1, "ωB97M(2)": -28.6, "CCSD(T)": -32.5}, "300 °C": {"ωB97M-V": -21.9, "PBE0-D3(BJ)": -23.2, "r²SCAN-D4": -26.2, "ωB97M(2)": -20.9, "CCSD(T)": -24.1}, "400 °C": {"ωB97M-V": -16.8, "PBE0-D3(BJ)": -17.9, "r²SCAN-D4": -20.6, "ωB97M(2)": -16.0, "CCSD(T)": -18.7}}, "spread_across_methods_in_powers_of_ten": {"100 °C": 8.3, "200 °C": 6.5, "300 °C": 5.4, "400 °C": 4.6}, "°C_at_which_the_ceiling_on_the_forward_rate_by_way_of_single_molecules_reaches_0.01_per_s": {"ωB97M-V": "over 800", "PBE0-D3(BJ)": "over 800", "r²SCAN-D4": "over 800", "ωB97M(2)": "over 800", "CCSD(T)": "over 800"}, "°C_at_which_NiCl2 → NiCl + Cl_alone_would_split_1%_of_10_Pa_of_its_reactant_at_equilibrium": {"ωB97M-V": "over 800", "PBE0-D3(BJ)": "over 800", "r²SCAN-D4": "over 800", "ωB97M(2)": "over 800", "CCSD(T)": "over 800"}}, "species": [{"species": "NiCl2", "spin_in_ωB97M-V": "triplet", "spins_relaxed_in_DFT": ["singlet", "triplet"], "other_low_spins'_electronic_energies_over_it_kJ_per_mol": {"broken-symmetry singlet": {"ωB97M-V": 66.2, "PBE0-D3(BJ)": 56.2, "r²SCAN-D4": 55.9, "ωB97M(2)": 49.9}}, "in_PBE0-D3(BJ)": {"ligands": [{"ligand": "Cl", "count": 2, "distances_Å": {"Ni–Cl": [2.054]}, "summed_bond_order": 0.73, "intrinsic_charge_e": -0.55}], "centre's_charge_e": {"intrinsic": 1.11, "Bader": 1.05}, "dipole_moment_D": 0.0, "highest_filled_level_eV": -9.29, "orbital_gap_eV": 4.77, "zero_point_energy_kJ_per_mol": 6.3, "entropy_at_298_K_J_per_mol_K": 284, "atoms_Å": "Ni 0.000 0.000 0.000; Cl 0.417 1.749 0.992; Cl -0.417 -1.749 -0.992"}}, {"species": "Ni2Cl4", "spin_in_ωB97M-V": "broken-symmetry singlet", "spins_relaxed_in_DFT": ["singlet", "quintet"], "other_low_spins'_electronic_energies_over_it_kJ_per_mol": {"quintet": {"ωB97M-V": 1.3, "PBE0-D3(BJ)": 1.8, "r²SCAN-D4": 2.7, "ωB97M(2)": 2.3}}, "in_PBE0-D3(BJ)": {"ligands": [{"ligand": "Cl", "count": 2, "distances_Å": {"Ni–Cl": [2.081]}, "summed_bond_order": 0.7, "intrinsic_charge_e": -0.58}, {"ligand": "Cl, bridging", "count": 2, "distances_Å": {"Ni–Cl": [2.245, 2.246]}, "summed_bond_order": 0.73, "intrinsic_charge_e": -0.56}], "distances_from_the_first_centre_to_the_others_Å": [3.09], "first_centre's_charge_e": {"intrinsic": 1.14, "Bader": 1.09}, "atoms_Å": "Ni 0.000 0.000 0.000; Cl 0.299 1.196 -1.677; Cl -1.827 -1.143 0.626; Ni -0.431 -2.605 1.606; Cl -0.730 -3.804 3.280; Cl 1.397 -1.463 0.975"}}, {"species": "NiCl", "spin_in_ωB97M-V": "doublet", "spins_relaxed_in_DFT": ["doublet", "quartet"], "in_PBE0-D3(BJ)": {"ligands": [{"ligand": "Cl", "count": 1, "distances_Å": {"Ni–Cl": [2.056]}, "summed_bond_order": 0.73, "intrinsic_charge_e": -0.58}], "centre's_charge_e": {"intrinsic": 0.58, "Bader": 0.56}, "atoms_Å": "Ni 0.000 0.000 0.000; Cl -0.244 -1.789 -0.982"}}, {"species": "Cl", "spin_in_ωB97M-V": "doublet"}], "relaxed_again_in_plane_waves": {"method": "From the same search, relaxed in rev-vdW-DF2 with the spin held, and with vibrations by finite differences. Its entropy is harmonic, at 1 bar, with softer modes raised to 50 cm⁻¹.", "species": [{"species": "NiCl2", "in_rev-vdW-DF2": {"spin": "triplet", "entropy_at_298_K_J_per_mol_K": 289, "wavenumbers_cm⁻¹_(imaginary_as_negative)": "81 82 359 514"}}, {"species": "Ni2Cl4", "in_rev-vdW-DF2": {"spin": "quintet", "entropy_at_298_K_J_per_mol_K": 453, "wavenumbers_cm⁻¹_(imaginary_as_negative)": "21 26 48 50 133 143 247 249 296 323 427 448"}}]}, "notes_on_the_results": {"doubts": ["The splitting of Ni2Cl4 isn't counted as decomposition. In ωB97M-V, under 0.1% of the formula units in 10 Pa are single NiCl2 at 100 °C, and 96.7% at 400 °C. The total lacks their reactions with each other, and the oligomers' own channels.", "ωB97M-V's energy of NiCl2 → NiCl + Cl is 26 kJ/mol below CCSD(T)'s 399 (both electronic), so the main value is unsure.", "CCSD(T)'s energy to split Ni2Cl4 isn't given, as its restricted orbitals can't hold opposed spins.", "The DFT code warned of NiCl2 in CCSD(T) (reference not lowest), so that method's value is less sure.", "In ωB97M-V, Ni2Cl4 is a mixture of spins (⟨S²⟩ is 2.00, against 0.00 for a pure singlet), and its energy isn't corrected for that.", "CCSD(T) is unsure for Ni2Cl4, whose T1 diagnostic is 0.050.", "In ωB97M-V the quintet of Ni2Cl4 is only 1 kJ/mol higher, which is too little to be sure of its spin.", "CCSD(T) is unsure for NiCl, whose T1 diagnostic is 0.046."]}, "run_times": ["search over shapes, conformers and spins, with the learned potential OrbMol-v2, 3 runs (2 to 6 atoms): 6 to 34 s each on 4 vCPUs (AMD EPYC).", "rev-vdW-DF2 relaxations and vibrations in plane waves, in the DFT code, 2 runs (3 to 6 atoms): 1,425 to 5,880 s each on 8 vCPUs (AMD EPYC).", "single points in four functionals in plane waves, in the DFT code, 8 runs (1 to 6 atoms): 164 to 1,159 s each on 8 vCPUs (AMD EPYC, Intel Xeon).", "PBE0-D3(BJ) relaxations and vibrations, in the DFT code, 3 runs (1 to 3 atoms): 5 to 1,039 s each on 4 vCPUs (AMD EPYC).", "single points in four functionals, with PBE0's charges and bond orders, in the DFT code, 6 runs (1 to 6 atoms): 4 to 907 s each on 4 vCPUs (AMD EPYC).", "survey of the ways to fall apart, with the learned potential OrbMol-v2 (3 atoms): 17 s on 4 vCPUs (AMD EPYC).", "CCSD(T) in a triple-zeta basis, and MP2 in a quadruple-zeta one, in the DFT code, 4 runs (1 to 3 atoms): 3 to 240 s each on 4 vCPUs (AMD EPYC, Intel Xeon).", "PBE0-D3(BJ) relaxations and vibrations, in the DFT code (6 atoms): 1,115 s on 16 vCPUs (AMD EPYC).", "CCSD(T) in a triple-zeta basis, and MP2 in a quadruple-zeta one, in the DFT code (6 atoms): 251 s on 16 vCPUs (AMD EPYC).", "single points in four functionals in plane waves, in the DFT code, in which at least one calculation stopped for want of memory (6 atoms): 393 s on 8 vCPUs (AMD EPYC).", "single points in four functionals in plane waves, in the DFT code (6 atoms): 600 s on 16 vCPUs (AMD EPYC)."]}